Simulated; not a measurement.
{"formula": "Yb2Ni12P7", "space_group": "P-6", "property": "a calculation that gave no result", "of": "relaxed structure and ground state", "method": {"name": "optB88-vdW", "program": "VASP 6.6.1", "in_general": "The crystal is relaxed with density functional theory in VASP, a plane-wave PAW code, using optB88-vdW, a nonlocal van der Waals functional, with spin. DFT starts from a learned potential's guess (PET-MAD or PET-OMat) where that lies near the starting structure, and from the starting structure too where the guess goes far. A few collinear magnetic orders are tried wherever a moment survives, and the relaxation keeps the starting symmetry unless such an order lowers it. All this is at 0 K, for perfectly ordered crystals, without zero-point energy, spin–orbit coupling or a Hubbard U. VASP gives the energies, forces and stresses, and our own optimiser moves the atoms and the cell, with the stress corrected for the finite cutoff."}, "notes": ["Its times may leave out other runs that it had begun."], "structure": {"relaxed_in": null, "starting_structure": "a calculated one from the Materials Project", "before_relaxation": {"space_group": "P-6", "cell": {"a": 9.016, "c": 3.658}, "sites": [["Yb", "1a", 0, 0, 0], ["Yb", "1d", "1/3", "2/3", 0.5], ["Ni", "3j", 0.1019, 0.394, 0], ["Ni", "3j", 0.3903, 0.2104, 0], ["Ni", "3k", 0.0469, 0.764, 0.5], ["Ni", "3k", 0.5464, 0.1195, 0.5], ["P", "1e", "2/3", "1/3", 0], ["P", "3j", 0.0746, 0.6274, 0], ["P", "3k", 0.2617, 0.0375, 0.5]]}}, "notes_on_the_results": {"notes": ["The electrons did not reach self-consistency."]}, "run_times": {"this_calculation": ["VASP, optB88-vdW single point (21 atoms, 20 k-points, spin-polarised, light settings): 35 min on 32 vCPUs (Intel Xeon).", "The learned potential PET-OMat, finite-difference Hessian to precondition DFT's relaxation (21 atoms): 12 s on 4 vCPUs (AMD EPYC).", "VASP, optB88-vdW relaxation, with its SCF unconverged, 2 runs (21 atoms, 128 k-points): 51 min each on 32 vCPUs (Intel Xeon).", "VASP, check of an input that wasn't run, unfinished: 1 s on 32 vCPUs (Intel Xeon).", "Together these used 73 vCPU-hours."]}}